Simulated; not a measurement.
{"formula": "BaZnF4", "space_group": "Cmc2_1", "property": "relaxed structure and ground state", "method": {"name": "BLYP", "program": "dft", "in_general": "The crystal is relaxed with density functional theory in a plane-wave PAW code, using BLYP, a GGA functional, with spin. DFT starts from a learned potential's guess (PET-MAD or PET-OMat) where that lies near the starting structure, and from the starting structure too where the guess goes far. A few collinear magnetic orders are tried wherever a moment survives, and the relaxation keeps the starting symmetry unless such an order lowers it. All this is at 0 K, for perfectly ordered crystals, without zero-point energy, spin–orbit coupling, a Hubbard U or long-range dispersion forces."}, "values": {"volume_Å3_per_atom": 16.2, "density_g_per_cm3": 4.76, "formation_energy_eV_per_atom": -3.215, "band_gap_eV": 4.55, "least_direct_gap_eV": 4.69, "magnetic_order": "none"}, "structure": {"cell": {"a": 4.256, "b": 15.124, "c": 6.041}, "sites": [["Ba", "4a", 0, 0.1515, 0], ["Zn", "4a", 0, 0.4155, 0.0442], ["F", "4a", 0, 0.0788, 0.5698], ["F", "4a", 0, 0.3026, 0.2362], ["F", "4a", 0, 0.3375, 0.7722], ["F", "4a", 0, 0.4684, 0.3825]], "relaxed_in": "BLYP", "starting_structure": "a measured one from the Crystallography Open Database", "before_relaxation": {"space_group": "Cmc2_1", "cell": {"a": 4.204, "b": 14.573, "c": 5.848}, "sites": [["Ba", "4a", 0, 0.1474, 0], ["Zn", "4a", 0, 0.413, 0.037], ["F", "4a", 0, 0.0807, 0.5455], ["F", "4a", 0, 0.3022, 0.2374], ["F", "4a", 0, 0.3336, 0.7662], ["F", "4a", 0, 0.4712, 0.3626]]}}, "measured": ["Measured at 290 K: a = 4.204 Å, b = 14.573 Å and c = 5.848 Å (Posse et al., Acta Crystallographica B, 2009; COD 2104455). The relaxed volume is 8.5% larger. In the measured cell, the relaxed fractional coordinates put every atom within 0.10 Å of its measured place."], "notes_on_the_results": {"notes": ["Relaxed BaZnF₄: space group Cmc2_1, 12 atoms in the primitive cell, 16.20 Å³ per atom, 4.76 g/cm³", "Neighbours: Ba has 10 F at 2.69 to 3.51 Å [1 more F at 3.61 Å]. Zn has 6 F at 2.01 to 2.19 Å [ZnF₆ octahedron, angles 77 to 98°]. F1 has 2 Zn at 2.14 Å (170° apart) and 2 Ba at 2.82 and 3.51 Å. F2 has 1 Zn at 2.06 Å and 3 Ba (1 at 2.69 and 2 at 2.75 Å). F3 has 1 Zn at 2.02 Å and 3 Ba (2 at 2.69 and 1 at 3.13 Å). F4 has 2 Zn at 2.01 and 2.19 Å (140° apart) and 2 Ba at 2.88 Å. The shortest Ba–Zn distance is 3.62 Å and Zn–Zn 3.96 Å.", "Formation energy: −3.215 eV per atom, from bcc Ba (space group Im-3m), hcp Zn (space group P6_3/mmc) and F₂ molecules.", "Magnetism: no moments survive from a start with parallel spins.", "Band gap (BLYP): 4.55 eV, indirect, from the zone-boundary point k = (0.5, 0.5, 0) to Γ. The least direct gap is 4.69 eV, at Γ. Here k is in the reciprocal axes of the conventional cell."]}, "run_times": {"this_calculation": ["BLYP single point, 2 runs (12 atoms): 8 s (200 k-points) and 23 s (48 k-points, spin-polarised) on 4 vCPUs.", "BLYP relaxation (12 atoms, 48 k-points, 13 steps): 1.8 min on 4 vCPUs (Intel Xeon).", "BLYP single point with band energies, 2 runs (12 atoms, 48 k-points): 6 s (bands at 21 k-points) and 14 s (bands at 83 k-points) on 4 vCPUs (AMD EPYC).", "Together these used 10 vCPU-minutes."]}}